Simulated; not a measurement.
{"formula": "SrCu2SiSe4", "space_group": "I222", "property": "infrared spectrum", "method": {"name": "r²SCAN, from the harmonic vibrations at Γ and the Born charges", "program": "dft", "known_error": "In our tests of r²SCAN on 200 measured infrared and Raman lines of 41 crystals, half of the frequencies were within 1.6% and nine in ten within 7%, soft ones worst, but no intensity was compared with a measurement."}, "notes": ["By symmetry, the optical modes are 4A, seen in Raman spectra alone; and 5B1 + 6B2 + 6B3, seen in both Raman and infrared spectra.", "Only a few kinds of bond are examined in naming a mode's motion, so it may also stretch others.", "The lines are at their harmonic, transverse frequencies, and a negative one is imaginary. Stability away from Γ wasn't calculated. Intensities are areas, averaged over directions and for a mole of the formula as it's written. A relative one has the largest as 100, and is null where symmetry forbids the line. Brackets give the direction of the field that is absorbed. Only the main shares of the kinetic energy are given.", "The remaining notes are on the crystal's structure and ground state.", "r²SCAN puts Cu's and Ag's filled d levels too high, so such a compound's gap is typically 0.6 to 1.1 eV too narrow, and can close."], "caution": "Some of these results are doubtful; see the notes after them.", "structure": {"cell": {"a": 6.501, "b": 7.235, "c": 8.02}, "sites": [["Sr", "2a", 0, 0, 0], ["Cu", "4j", 0, 0.5, 0.1636], ["Si", "2c", 0, 0, 0.5], ["Se", "8k", 0.2045, 0.1816, 0.6646]], "relaxed_in": "r²SCAN", "starting_structure": "a calculated one, made by putting other elements into a structure from the Materials Project or the Crystallography Open Database and relaxing it with the learned potential PET-OMat"}, "values": {"infrared_active_lines": 17, "strongest_line_cm-1": null, "as_calculated_for_the_unstable_structure": {"strongest_line_cm-1": 397, "its_intensity_km_per_mol": 410, "total_intensity_km_per_mol": 1517, "highest_polar_longitudinal_frequency_cm-1": 424, "lines": [{"frequency_cm-1": -38, "symmetry": "B3 (∥ a)", "relative_intensity": 4, "raman_active": true, "kinetic_energy": "Cu 93%"}, {"frequency_cm-1": -31, "symmetry": "B2 (∥ b)", "relative_intensity": 14, "raman_active": true, "kinetic_energy": "Cu 81%, Se 16%"}, {"frequency_cm-1": 50, "symmetry": "B1 (∥ c)", "relative_intensity": 3, "raman_active": true, "kinetic_energy": "Cu 77%"}, {"frequency_cm-1": 51, "symmetry": "B3 (∥ a)", "relative_intensity": 2, "raman_active": true, "kinetic_energy": "Sr 47%, Se 44%"}, {"frequency_cm-1": 59, "symmetry": "B2 (∥ b)", "relative_intensity": 9, "raman_active": true, "kinetic_energy": "Se 51%, Sr 37%"}, {"frequency_cm-1": 95, "symmetry": "A", "relative_intensity": null, "raman_active": true, "kinetic_energy": "Cu 99%"}, {"frequency_cm-1": 106, "symmetry": "B1 (∥ c)", "relative_intensity": 27, "raman_active": true, "kinetic_energy": "Sr 66%, Se 29%"}, {"frequency_cm-1": 111, "symmetry": "B2 (∥ b)", "relative_intensity": 12, "raman_active": true, "kinetic_energy": "Se 47%, Sr 33%"}, {"frequency_cm-1": 112, "symmetry": "B3 (∥ a)", "relative_intensity": 18, "raman_active": true, "kinetic_energy": "Se 63%, Sr 37%"}, {"frequency_cm-1": 120, "symmetry": "A", "relative_intensity": null, "raman_active": true, "kinetic_energy": "Se 100%"}, {"frequency_cm-1": 125, "symmetry": "B2 (∥ b)", "relative_intensity": 11, "raman_active": true, "kinetic_energy": "Se 75%"}, {"frequency_cm-1": 150, "symmetry": "B3 (∥ a)", "relative_intensity": 0, "raman_active": true, "kinetic_energy": "Se 79%"}, {"frequency_cm-1": 156, "symmetry": "B1 (∥ c)", "relative_intensity": 7, "raman_active": true, "kinetic_energy": "Se 90%"}, {"frequency_cm-1": 170, "symmetry": "A", "relative_intensity": null, "raman_active": true, "kinetic_energy": "Se 100%"}, {"frequency_cm-1": 172, "symmetry": "B1 (∥ c)", "relative_intensity": 13, "raman_active": true, "kinetic_energy": "Se 93%"}, {"frequency_cm-1": 217, "symmetry": "A", "relative_intensity": null, "raman_active": true, "kinetic_energy": "Se 100%"}, {"frequency_cm-1": 261, "symmetry": "B3 (∥ a)", "relative_intensity": 14, "raman_active": true, "kinetic_energy": "Cu 67%, Se 33%", "motion": "stretches Cu–Se"}, {"frequency_cm-1": 263, "symmetry": "B2 (∥ b)", "relative_intensity": 5, "raman_active": true, "kinetic_energy": "Cu 64%, Se 36%", "motion": "stretches Cu–Se"}, {"frequency_cm-1": 397, "symmetry": "B3 (∥ a)", "relative_intensity": 100, "raman_active": true, "kinetic_energy": "Si 81%, Se 18%", "motion": "stretches Si–Se"}, {"frequency_cm-1": 408, "symmetry": "B1 (∥ c)", "relative_intensity": 75, "raman_active": true, "kinetic_energy": "Si 83%, Se 17%", "motion": "stretches Si–Se"}, {"frequency_cm-1": 409, "symmetry": "B2 (∥ b)", "relative_intensity": 56, "raman_active": true, "kinetic_energy": "Si 82%, Se 18%", "motion": "stretches Si–Se"}]}}, "ground_state": {"method": "r²SCAN", "program": "dft", "energy_above_hull_meV_per_atom": 45, "magnetic_order": "none"}, "notes_on_the_results": {"notes": ["No line or strength counts as a value, since the structure is unstable.", "The Born charges, as means over directions and each element's atoms, are 2.70 for Sr, 0.90 for Cu, 2.55 for Si and −1.76 for Se. A line's dipole needn't follow from the mean Born charges, since their principal values run from 0.66 to 1.25 for Cu, from 2.02 to 3.00 for Si and from −2.27 to −1.24 for Se.", "An imaginary frequency means that in r²SCAN the crystal would distort along that vibration. Moving the atoms along the vibration at 38i cm⁻¹ would lower the space group to C2.", "The remaining notes are on the crystal's structure and ground state.", "Another structure of this formula, one from our own calculations in space group Ama2, lies 42 meV per atom below the crystal."]}, "run_times": {"this_property": ["r²SCAN DFPT Γ-point phonons, permittivity and Born charges with their ground state (8 atoms, 6×6×6 k-mesh, 9×9×9 k-mesh for the density and further k-points of its own for the field's response): 5.0 min on 16 vCPUs (Intel Xeon).", "r²SCAN DFPT Γ-point phonons with their ground state (8 atoms, 768 k-points): 4.9 min on 16 vCPUs (Intel Xeon).", "Together these used 2.7 vCPU-hours."]}}